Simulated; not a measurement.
{"formula": "BaCa4Ag5", "space_group": "P4/mmm", "property": "Bader charges", "method": {"name": "r²SCAN, with Bader's analysis of the density", "program": "our DFT code", "known_error": "In our tests on over 100 crystals, our DFT code's and VASP's mean charges of an element differed by 0.01 e in the median, and by about 0.3 e at most, in perchlorates, where our DFT code's match a calculation with all the electrons."}, "notes": ["Sites are numbered by element in the order of the structure's list, and are given only where an element's atoms differ by 0.05 e or more.", "A Bader charge is not an oxidation state: in a salt it's usually smaller, and in an alloy it also counts how the atoms share the space.", "Our own script averages the atoms' charges, and gives any maximum of the density on a bond between two like atoms of a non-metal or metalloid to those atoms.", "Electrons between the atoms, as in an electride, count as an atom's unless the density has a maximum there."], "structure": {"cell": {"a": 3.774, "c": 18.677}, "sites": [["Ba", "1a", 0, 0, 0], ["Ca", "2g", 0, 0, 0.2119], ["Ca", "2g", 0, 0, 0.4041], ["Ag", "1d", 0.5, 0.5, 0.5], ["Ag", "2h", 0.5, 0.5, 0.1235], ["Ag", "2h", 0.5, 0.5, 0.3065]], "relaxed_in": "r²SCAN", "starting_structure": "a calculated one from the Alexandria database"}, "values": {"mean_charges_e": {"Ba": 1.06, "Ca": 1.34, "Ag": -1.28}, "charges_of_unlike_sites_e": {"Ag1": -1.35, "Ag2": -1.21, "Ag3": -1.32}, "mean_basin_volumes_Å3": {"Ba": 29.1, "Ca": 15.3, "Ag": 35.2}}, "ground_state": {"method": "r²SCAN", "program": "our DFT code", "energy_above_hull_meV_per_atom": 39, "magnetic_order": "none"}, "run_times": {"this_property": ["Our DFT code, r²SCAN single point with Bader charges (10 atoms, 324 k-points): 26 s on 4 vCPUs (AMD EPYC)."]}}